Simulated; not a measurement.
{"formula": "BaPtTeO6", "space_group": "P312", "property": "surface energy and band edges", "of": {"face": "(1 0 -1 0)", "terminations": ["Pt, with 2 O at 0.20 Å beneath it as cut", "BaO2, with Te at 1.49 Å beneath it as cut"]}, "method": {"name": "r²SCAN on a slab", "program": "dft"}, "notes": ["The cut breaks 6.5 Ba–O (2.68 Å) and 6.5 Pt–O (2.02 Å) bonds per nm², for the two new faces together.", "The slab's two sides differ, so its energy and stress are their means, and any pair of numbers is in the order of the terminations.", "The slab is bare and stoichiometric. A learned potential (PET-OMat) chose its cut.", "The values leave out spin–orbit coupling.", "The remaining notes are on the crystal's structure and ground state.", "In our tests on compounds of Rh, Ir, Pd, Pt or Au with oxygen or a halogen, the gap in r²SCAN was typically 30 to 50% narrower than HSE06's, which may itself be too wide.", "With spin–orbit coupling a gap in r²SCAN is usually too narrow, so it needn't be nearer the real one than the gap without."], "caution": "Some of these results are doubtful; see the notes after them.", "structure": {"cell": {"a": 5.255, "c": 5.831}, "sites": [["Ba", "1a", 0, 0, 0], ["Pt", "1d", "1/3", "2/3", 0.5], ["Te", "1f", "2/3", "1/3", 0.5], ["O", "6l", 0.3773, 0.01, 0.6865]], "relaxed_in": "r²SCAN", "starting_structure": "a calculated one, made by putting other elements into a structure from the Materials Project or the Crystallography Open Database and relaxing it with the learned potential PET-OMat", "slab": {"atoms": 45, "thickness_A": 22.8, "surface_cell": {"a": 5.26, "b": 5.83, "gamma": 90.0}}}, "values": {"mean_surface_energy_J_per_m2": null, "ionisation_energy_eV": null, "electron_affinity_eV": null}, "ground_state": {"method": "r²SCAN", "program": "dft", "energy_above_hull_meV_per_atom": 0, "magnetic_order": "none"}, "notes_on_the_results": {"notes": ["As cut, the slab has an electric field inside, from a polar cut or from charge that passes between its sides, and it wasn't relaxed. Another termination of this face needn't have one. Such a field tilts a slab's levels, and makes its energy depend on its thickness. So its figures are unreliable, and none is given as a value."], "on_the_method": {"known_error": "None applies, since it gives no value."}}, "run_times": {"this_property": ["The learned potential PET-OMat, first guess at the structure, which DFT may not use (9 atoms): 10 s on 4 vCPUs (AMD EPYC).", "The learned potential PET-OMat, screening and relaxations of candidate slabs, 4 runs (at most 128 atoms): from 2.0 min (1 face) to 11 min (13 faces) on 16 vCPUs (AMD EPYC), summing to 18 min.", "r²SCAN relaxation in a fixed cell, 8 runs (cell with vacuum): from 22 s (27 atoms, 12 k-points, 7 steps) to 3.3 min (81 atoms, 20 k-points, 8 steps) on 16 vCPUs (AMD EPYC), summing to 11 min.", "r²SCAN single point, 17 runs: from 18 s (54 atoms, 6 k-points, cell with vacuum) to 2.9 min (81 atoms, 42 k-points, cell with vacuum) on 16 vCPUs (AMD EPYC), summing to 19 min.", "r²SCAN single point, 4 runs: from 14 s (9 atoms, 84 k-points) to 34 s (27 atoms, 16 k-points, cell with vacuum) on 4 vCPUs (AMD EPYC), summing to 90 s.", "r²SCAN single point with band energies, 2 runs (cell with vacuum): 78 s (72 atoms, 12 k-points, bands at 18 k-points) and 3.8 min (81 atoms, 42 k-points, bands at 14 k-points) on 16 vCPUs (AMD EPYC).", "r²SCAN single point with band energies, 2 runs (9 atoms, bands at 1 k-point): 8 s (4×4×4 k-mesh) and 9 s (81 k-points) on 4 vCPUs (AMD EPYC).", "HSE06 single point with band energies (9 atoms, 81 k-points, bands at 2 k-points): 20 s on 16 vCPUs (AMD EPYC).", "HSE06 single point, 3 runs (cell with vacuum): from 59 s (27 atoms, 16 k-points) to 4.9 min (54 atoms, 9 k-points) on 16 vCPUs (AMD EPYC), summing to 7.7 min.", "Together these used 16 vCPU-hours.", "These runs were for 5 cuts of its faces together."]}}